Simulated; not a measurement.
{"formula": "KAg2SbS4", "space_group": "I-42m", "property": "relaxed structure and ground state", "method": {"name": "r²SCAN+D4", "program": "dft", "in_general": "The crystal is relaxed with density functional theory in a plane-wave PAW code, using r²SCAN+D4, with spin. That is r²SCAN, a meta-GGA functional, with the D4 correction for dispersion forces. DFT starts from a learned potential's guess (PET-MAD or PET-OMat) where that lies near the starting structure, and from the starting structure too where the guess goes far. A few collinear magnetic orders are tried wherever a moment survives, and the relaxation keeps the starting symmetry unless such an order lowers it. All this is at 0 K, for perfectly ordered crystals, without zero-point energy, spin–orbit coupling or a Hubbard U. D4 adds an attraction between pairs of atoms, whose strength goes by their elements, their numbers of neighbours and their estimated charges, and a term for triples. For many elements the pairs' strength can change abruptly with the number of neighbours, which put steps of up to 40 meV per atom in the energies of their measured crystals as we scaled the cells. Such steps turned up with Be, Na, Mg, K, Ca, Cr, Mn, Fe, Co, Ni, Rb, Sr, Tc, Ru, Pd, In, Sn, Cs, Ba, Eu, Re, Os, Tl and Pb, though seldom with some of them. Smaller ones, of up to about 7 meV per atom, also turned up with some of the other elements, most often Mo and W."}, "notes": ["The dispersion term of r²SCAN+D4 can change abruptly with an atom's number of neighbours. As we scaled measured crystals' cells, this put steps of up to 12 meV per atom in the energies of some with K. We didn't check this crystal or its elements' references for such a step. One could make its cell and energy wrong."], "structure": {"cell": {"a": 6.857, "c": 8.441}, "sites": [["K", "2a", 0, 0, 0], ["Ag", "4d", 0, 0.5, 0.25], ["Sb", "2b", 0, 0, 0.5], ["S", "8i", 0.1994, 0.1994, 0.342]], "relaxed_in": "r²SCAN+D4", "starting_structure": "a measured one from the Crystallography Open Database", "before_relaxation": {"space_group": "I-42m", "cell": {"a": 6.886, "c": 8.438}, "sites": [["K", "2a", 0, 0, 0], ["Ag", "4d", 0, 0.5, 0.25], ["Sb", "2b", 0, 0, 0.5], ["S", "8i", 0.199, 0.199, 0.342]]}}, "values": {"volume_Å3_per_atom": 24.81, "density_g_per_cm3": 4.22, "formation_energy_eV_per_atom": -0.483, "band_gap_eV": 0.67, "least_direct_gap_eV": 1.43, "magnetic_order": "none"}, "measured": ["Measured at an unlisted temperature: a = 6.886 Å and c = 8.438 Å (Schimek et al., Journal of Solid State Chemistry, 1996; COD 1509659). The relaxed volume is 0.8% smaller. In the measured cell, the relaxed fractional coordinates put every atom within 0.01 Å of its measured place."], "notes_on_the_results": {"notes": ["Relaxed KAg₂SbS₄: space group I-42m, 8 atoms in the primitive cell, 24.81 Å³ per atom, 4.22 g/cm³", "Neighbours: K has 8 S (4 at 3.21 and 4 at 3.48 Å) [KS₈ triangular dodecahedron]. Ag has 4 S at 2.59 Å [AgS₄, with angles of 95 and 145°]. Sb has 4 S at 2.35 Å [SbS₄ tetrahedron]. S has 1 Sb at 2.35 Å, 2 Ag at 2.59 Å and 2 K at 3.21 and 3.48 Å.", "Formation energy: −0.483 eV per atom, from bcc K (space group Im-3m), fcc Ag (space group Fm-3m), rhombohedral Sb (space group R-3m) and orthorhombic S₈ (space group Fddd).", "Magnetism: no moments survive from a start with parallel spins.", "Band gap (r²SCAN+D4): 0.67 eV, indirect, from the zone-boundary point k = (0, 0, 1) to Γ. The least direct gap is 1.43 eV, at the zone-boundary point k = (0, 0, 1). Here k is in the reciprocal axes of the conventional cell."]}, "run_times": {"this_calculation": ["r²SCAN+D4 single point, 3 runs (8 atoms): from 13 s (75 k-points, spin-polarised) to 14 s (6×6×6 k-mesh) on 4 vCPUs (Intel Xeon), summing to 40 s.", "r²SCAN+D4 relaxation, 2 runs (8 atoms): 6 s (5×5×5 k-mesh, 2 steps) and 17 s (75 k-points, 6 steps) on 4 vCPUs.", "r²SCAN+D4 single point with band energies, 2 runs (8 atoms, 5×5×5 k-mesh): 15 s (bands at 6 k-points) and 22 s (bands at 66 k-points) on 4 vCPUs (Intel Xeon).", "Together these used 6.7 vCPU-minutes."]}}